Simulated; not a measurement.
{"formula": "BaMg(CO3)2", "space_group": "R-3c", "property": "point defect", "of": {"defect": "Mg on Ba's site"}, "method": {"name": "r²SCAN supercell at one k-point, searched from several starting structures in PBEsol, relaxed in VASP, given its energies by single points in our DFT code, corrected for its size, and set against HSE06's band edges", "program": "VASP 6.6.1 for the supercells' structures, with our DFT code for their energies, our DFT code for the band edges and the permittivity, and pydefect 0.10.1 for the correction", "known_error": "This sort of defect wasn't checked systematically, but donors' levels deeper than 0.1 eV were 0.4 eV from measured ones on average, and anion vacancies' 0.6 eV, and localised holes were up to 0.8 eV too deep; formation energies were 0.5 eV off for Schottky and Frenkel pairs, nearly all in halides, and a like calculation of neutral oxygen vacancies was 0.8 eV off. All those tests but the oxygen vacancies' had VASP's energies for the supercells, and not our DFT code's. The cells weren't relaxed again in our DFT code, which would usually change the energies only slightly. A capture's relaxation and emission peak are more sensitive to that."}, "notes": ["Charges from +2 to −2 were calculated, in a supercell of 80 atoms whose images lie 10.0 Å apart. There, at one mean-value k-point, away from Γ, VASP relaxed 18 defect structures with PBEsol, and then, with r²SCAN, the best at each charge that the defect held. A relaxation stops, often at its first step in the second functional, once it is predicted to gain under 4 meV more in the first or 8 meV in the second, and that gain is counted. One that runs out of steps may have up to 50 meV left. The size correction (after Kumagai and Oba) uses a static permittivity of 8.6 to 13.8 by axis.", "O₂ is taken as no richer than at 1000 K and 1 bar, and all else is at 0 K.", "An electron that might trap itself beside it wasn't sought. This Mg has its usual valence at a charge of 0, so at −2 the last electrons may be trapped on the host's atoms beside it. Only the nearest neighbours are listed, so longer bonds may be left out. HSE06 often makes so wide a gap too narrow, by a few tenths of an eV or, in the widest, by over 2 eV, so levels may lie further from one edge or both than is given, and one just inside the true gap may be missed. The edges' error also passes into the formation energies of charged states, and of those with a shallow or localised carrier.", "The remaining notes are on the crystal's structure and ground state.", "The gap in r²SCAN is typically 20 to 30% too narrow, by our tests."], "caution": "Some of these results are doubtful; see the notes after them.", "values": {"host_band_gap_eV": 6.28, "stable_charges": [1, 0], "further_charges_may_be_stable": true, "transition_levels": [{"charges": "+1/0", "above_valence_band_eV": 1.09, "below_conduction_band_eV": 5.18, "kind": "hole localised at the defect"}], "formation_energy_with_fermi_level_at_valence_band_top_eV": {"+1": 0.91, "0": 2.0}, "formation_energy_with_fermi_level_in_mid_gap_eV": 2.0, "growth_for_these_energies": {"favours_the_defect": "most", "chemical_potentials_from_elements_at_0_K_eV": {"Mg": -3.39, "Ba": -4.59}, "in_equilibrium_with": ["solid BaCO₃ from the Materials Project", "solid MgCO₃ from the Materials Project"]}, "unpaired_electrons": {"+1": 1, "0": 0}, "capture_of_a_carrier": {"charge_before": 1, "captures": "electron", "zero_phonon_line_eV": 5.18, "relaxation_energy_eV": 1.62, "mean_phonon_energy_meV": 85, "huang_rhys_factor": null, "classical_barrier_to_nonradiative_capture_eV": 1.95, "emission_peak_if_radiative_eV": 3.56, "emission_width_at_300_K_eV": 0.91}}, "structure": {"cell": {"a": 5.025, "c": 33.491}, "sites": [["Ba", "6a", 0, 0, 0.25], ["Mg", "6b", 0, 0, 0], ["C", "12c", 0, 0, 0.1306], ["O", "36f", 0.0418, 0.482, 0.2962]], "relaxed_in": "r²SCAN", "starting_structure": "a calculated one from the Materials Project"}, "ground_state": {"method": "r²SCAN", "program": "our DFT code", "energy_above_hull_meV_per_atom": 1, "magnetic_order": "none"}, "notes_on_the_results": {"notes": ["Aligned by the mean electrostatic potential, HSE06's valence-band top lies 0.90 eV below r²SCAN's, and its conduction-band bottom 0.44 eV above r²SCAN's, whose gap is 4.94 eV with the supercell's settings. Unless it is said below, a deep level stays put while those edges move, so its depth changes by that edge's shift.", "The formation energies and levels are from single points in our DFT code with r²SCAN, at the same k-point, on the structures that VASP relaxed: the perfect cell's and the defect's at charges of 0, −1 and −2, and also as the trapped hole distorts it. The elements' energies are our DFT code's too, as the chemical potentials are. The structures, the spins, the orbitals that decide which states count and the relaxation that follows a capture are VASP's. So are r²SCAN's own gap and band edges above, and the energy by which the perfect crystal traps a carrier, which therefore compares only roughly with the energies here.", "At the level (+1/0) the hole is localised on a pair of O that were 2.23 Å apart. Its energy is taken from the orbital that it empties, in the distorted cell with that orbital filled, since r²SCAN would spread it out, and moves with the valence-band top from r²SCAN to HSE06.", "At a charge of 0, it has 6 O at 2.15 to 2.30 Å and 4 C at 2.57 to 3.22 Å, where Ba had 12 O at 2.79 to 3.12 Å and 6 C at 3.30 Å (of which 2 C are now 4.42 Å away and 6 O are now 3.62 to 4.17 Å away), and lies 1.1 Å off the site. At a charge of −1, with one unpaired electron and 57% of the atoms' spin on one C, it has 6 O at 2.06 to 2.62 Å and 4 C at 2.53 to 3.39 Å, where Ba had 12 O at 2.79 to 3.12 Å and 6 C at 3.30 Å (of which 2 C are now 4.36 to 4.66 Å away and 6 O are now 3.69 to 4.31 Å away), and lies 1.3 Å off the site. At a charge of −2, it has 6 O at 1.97 to 2.98 Å and 3 C at 2.55 to 3.07 Å, where Ba had 12 O at 2.79 to 3.12 Å and 6 C at 3.30 Å (of which 3 C are now 4.02 to 4.82 Å away and 6 O are now 3.56 to 4.59 Å away), and lies 1.5 Å off the site. At a charge of +1 the defect has the localised hole. It is shared by two O, which close from 2.23 to 2.10 Å and hold 48% and 43% of its orbital.", "At a charge of +1 the defect can capture an electron from the conduction-band bottom, which frees 5.18 eV. The atoms then move, by 4.8 amu^½ Å in mass-weighted distance, and give 1.62 eV to phonons, so the emission peaks at 3.56 eV. Of that relaxation, 0.52 eV is the correction for the cell's size, mostly for the ions' polarisation beyond it. The motion and its forces are only those within the cell. By the forces that set off that motion, the phonons' mean energy is 85 meV, and so the Huang–Rhys factor is 19. That makes the band 0.88 eV wide at half its height in the cold, and 0.91 eV at 300 K. The two states' parabolas cross 2.0 eV up, which is the classical barrier to capture without light. Any error in HSE06's gap passes into these energies. Stiff modes rule the phonons' mean energy, and far softer ones the atoms' motion, so that Huang–Rhys factor can't be trusted. The electron is taken from its band's edge, though by this method it first traps itself in this crystal, by 1.67 eV, which would lower the zero-phonon line by as much. In our tests in GaN, this method's emission peaks were 0.15 to 0.9 eV too low.", "At a charge of −1, but for the move of the conduction-band bottom to HSE06's, electrons are bound hardly more deeply than in the perfect crystal, if at all, and may lie on the host. So that charge isn't counted. By this method a hole also traps itself in the perfect crystal, by 0.89 eV, so no more than the rest of its depth binds it to the defect. Whether a charge more negative than 0 is stable isn't known, since that turns on an energy that this method can't give.", "These numbers aren't settled, and are only for information. With the Fermi level at the valence-band top, the formation energy came out at 7.32 eV at a charge of −1 and 12.71 eV at −2. Counted from the valence-band top, the runs put the level (0/−1) at 5.32 eV and the level (−1/−2) at 5.39 eV."]}, "run_times": {"this_property": ["Our DFT code, r²SCAN single point (20 atoms, 49 k-points): 8 s on 4 vCPUs (AMD EPYC).", "Our DFT code, HSE06 single point (20 atoms, 25 k-points): 23 s on 16 vCPUs (AMD EPYC).", "Our DFT code, r²SCAN single point with band energies (20 atoms, 100 k-points, bands at 4 k-points): 11 s on 4 vCPUs (AMD EPYC).", "Our DFT code, r²SCAN DFPT Γ-point phonons, permittivity and Born charges with their ground state (20 atoms, 49 k-points, further k-points of its own for the field's response): 29 s on 16 vCPUs (AMD EPYC).", "pydefect, finite-size charge corrections, 26 runs: 2 to 7 s each on 4 vCPUs, summing to 77 s.", "Our DFT code, r²SCAN single point, 5 runs (80 atoms, 1 k-point): from 16 s (charged cell) to 31 s (spin-polarised, charged cell) on 4 vCPUs (Intel Xeon), summing to 1.9 min.", "Our DFT code, r²SCAN single point with band energies (20 atoms, 100 k-points, bands at 14 k-points): 10 s on 4 vCPUs (Intel Xeon).", "Its runs, timed or not, include those on the perfect crystal, and any on an element, but not those behind its hull of competing phases."]}}